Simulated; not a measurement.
{"formula": "MgV2Te2O10", "space_group": "P-1", "property": "effective masses", "method": {"name": "r²SCAN without spin–orbit coupling or phonons, as the bare bands' conductivity masses, averaged over each edge's carriers at 300 K", "program": "The DFT code and BoltzTraP2 26.3.1"}, "notes": ["A carrier's mass is the harmonic mean over directions.", "The distance to the next band is the least at one k-point, among the states within 0.1 eV of the edge.", "Coordinates of k are in the reciprocal axes of the conventional cell.", "The remaining notes are on the crystal's structure and ground state.", "In our tests on thirteen oxides of pentavalent V, the gap in r²SCAN was from 13% narrower than the measured one to 30% wider, and more often wider."], "caution": "Some of these results are doubtful; see the notes after them.", "structure": {"cell": {"a": 4.825, "b": 6.377, "c": 6.604, "alpha": 84.57, "beta": 69.7, "gamma": 72.53}, "sites": [["Mg", "1a", 0, 0, 0], ["V", "2i", 0.3579, 0.8892, 0.3682], ["Te", "2i", 0.2834, 0.4092, 0.2224], ["O", "2i", 0.0477, 0.0277, 0.2938], ["O", "2i", 0.2864, 0.6171, 0.4089], ["O", "2i", 0.2986, 0.6696, 0.9606], ["O", "2i", 0.3481, 0.1531, 0.8585], ["O", "2i", 0.4048, 0.1762, 0.4249]], "relaxed_in": "r²SCAN", "starting_structure": "a calculated one from the Open Quantum Materials Database"}, "values": {"electron_mass_mₑ": 4.4, "electron_masses_by_direction_mₑ": {"at 10° from [1−1−1]": 2.2, "at 16° from [01−1]": 6.5, "at 12° from a": 14}, "electron_density_of_states_mass_mₑ": 9.4, "effective_density_of_conduction_states_at_300_K_per_cm3": 7.2e+20, "conduction_bottom_at": "near k = (0.1, −0.1, 0.17)", "distance_to_the_next_conduction_band_eV": 0.19, "hole_mass_mₑ": 1.7, "hole_masses_by_direction_mₑ": {"at 23° from b": 0.75, "at 16° from c": 2.5, "at 7° from the normal to the bc plane": 11}, "hole_density_of_states_mass_mₑ": 2.5, "effective_density_of_valence_states_at_300_K_per_cm3": 1e+20, "valence_top_at": "zone-boundary point k = (0.5, 0, 0)", "distance_to_the_next_valence_band_eV": 0.51}, "ground_state": {"method": "r²SCAN", "program": "dft", "energy_above_hull_meV_per_atom": 0, "magnetic_order": "none"}, "notes_on_the_results": {"notes": ["HSE06 puts the conduction bottom at zone-boundary point k = (0.5, 0.5, 0), so the electrons' masses may differ from these."], "on_the_method": {"known_error": "We have no test on bands as narrow as its electrons', whose masses depend strongly on the functional, and whose real carriers often hop as small polarons, while in our tests the holes' masses of nine semiconductors were 13% off HSE06's."}}, "run_times": {"this_property": ["r²SCAN single point with band energies, 5 runs (15 atoms, 60 k-points): from 10 s (bands at 164 k-points) to 18 s (bands at 320 k-points) on 16 vCPUs, summing to 62 s.", "r²SCAN single point with band energies (15 atoms, 60 k-points, bands at 1 k-point): 8 s on 4 vCPUs (AMD EPYC).", "BoltzTraP2, band interpolation and Boltzmann transport (15 atoms, 5 bands, 686 irreducible k-points): 18 s on 4 vCPUs (AMD EPYC).", "Together these used 18 vCPU-minutes."]}}